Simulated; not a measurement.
{"formula": "PbBi2Nb2O9", "space_group": "Cmc2_1", "property": "band gap under pressure", "method": {"name": "r²SCAN, from cells of slightly less and more volume with the shape and atoms relaxed, at 0 K", "program": "dft", "known_error": "In our tests of r²SCAN on nine mostly stiff crystals without moments, the gap's dE/d ln V was on average 1.0 eV from the measured one and its dE/dP 7 meV per GPa, though a soft crystal's error per GPa can be many times that."}, "notes": ["The slopes leave out spin–orbit coupling, which can change them."], "caution": "Some of these results are doubtful; see the notes after them.", "values": {"gap_slope_with_pressure_meV_per_GPa": -101, "gap_slope_with_log_volume_eV": 6.56, "least_direct_gap_slope_with_log_volume_eV": null, "hydrostatic_bulk_modulus_GPa": 64.9}, "structure": {"cell": {"a": 24.987, "b": 5.599, "c": 5.64}, "sites": [["Pb", "4a", 0, 0.2457, 0], ["Bi", "8b", 0.2001, 0.2788, 0.062], ["Nb", "8b", 0.0848, 0.2496, 0.4782], ["O", "4a", 0, 0.2095, 0.4309], ["O", "8b", 0.071, 0.4879, 0.7079], ["O", "8b", 0.0858, 0.0204, 0.1792], ["O", "8b", 0.158, 0.3081, 0.4372], ["O", "8b", 0.2498, 0.0199, 0.2608]], "relaxed_in": "r²SCAN", "starting_structure": "a calculated one from the Materials Project"}, "ground_state": {"method": "r²SCAN", "program": "dft", "energy_above_hull_meV_per_atom": 0, "band_gap_eV": 2.72, "band_gap_with_spin_orbit_eV": 2.63, "magnetic_order": "none"}, "notes_on_the_results": {"notes": ["With 2% less and more volume (steps of 0.02 in ln V), and the shape and atoms relaxed, the pressure changes by +1.36 and −1.24 GPa, which is a bulk modulus of 64.9 GPa. Each 1% of volume changes a by 0.36%, b by 0.23% and c by 0.42%.", "The r²SCAN gap changes by −125 meV when squeezed and by +137 meV when stretched, so dE/d ln V is 6.56 eV and dE/dP is −101.0 meV per GPa.", "The least direct gap changes by −68 meV when squeezed and by +86 meV when stretched. Those make no single slope. The squeezed side alone gives a dE/d ln V of 3.39 eV and the stretched side 4.30, and neither counts as a result.", "The remaining notes are on the crystal's structure and ground state.", "Without spin–orbit coupling, a wide gap in r²SCAN of an oxide of Bi is typically within about 10% of the measured edge of absorption."]}, "run_times": {"this_property": ["r²SCAN relaxation in a fixed cell, 6 runs (28 atoms, 100 k-points): from 38 s (4 steps) to 87 s (8 steps) on 16 vCPUs (AMD EPYC), summing to 6.5 min.", "r²SCAN single point with band energies, 3 runs (28 atoms): from 12 s (20 k-points, bands at 25 k-points) to 14 s (36 k-points, bands at 25 k-points) on 16 vCPUs (AMD EPYC), summing to 40 s.", "Together these used 1.9 vCPU-hours."]}}